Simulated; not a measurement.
{"formula": "Ba6PdIn", "space_group": "C2/m", "property": "magnetic ground state among collinear orders", "method": {"name": "r²SCAN+rVV10", "program": "dft", "known_error": "On metals with no moment on V to Ni or in an f shell in our tests, it told rightly whether a magnet has a net moment or is an antiferromagnet in 4 of 7, gave moments to 7 of 18 that have no magnetic order, and made weak magnets' moments several times too large. Its competing phases and elements may have used any of our builds. Put on one zero, their energies agreed within 0.13 meV per atom in nine of ten, but about one magnetic run in fifty ended in another state."}, "notes": ["The moments are spins alone, and a site's is that within a sphere whose radius is about 0.4 of its atom's shortest bond.", "A label such as Ba2 counts that element's sites, in the structure's order.", "r²SCAN+rVV10 can give a metal moments that are too large, or that the real one lacks, and can choose the wrong order."], "caution": "Some of these results are doubtful; see the notes after them.", "structure": {"cell": {"a": 8.519, "b": 13.262, "c": 7.91, "beta": 106.76}, "sites": [["Ba", "4i", 0.2673, 0, 0.7958], ["Ba", "8j", 0.1919, 0.166, 0.2578], ["Pd", "2a", 0, 0, 0], ["In", "2d", 0, 0.5, 0.5]], "relaxed_in": "r²SCAN+rVV10", "starting_structure": "a calculated one from the Alexandria database"}, "values": {"magnetic_order": "ferromagnetic", "kind_of_order_is_decided_in_this_method": false, "net_moment_μB_per_formula_unit": 1.31, "magnetisation_T": 0.036, "site_moments_μB": {"Ba2": 0.05, "In": 0.23}, "spin_polarisation_at_fermi_level_percent": -18, "list_of_orders": [{"order": "parallel spins (0.2 μB on only half of the In)", "energy_meV_per_magnetic_atom": -2.1}, {"order": "parallel spins", "energy_meV_per_magnetic_atom": 0}, {"order": "spins opposed in all of the In–In pairs at 7.88 Å", "energy_meV_per_magnetic_atom": 80}, {"order": "no moments", "energy_meV_per_magnetic_atom": 154}]}, "ground_state": {"method": "r²SCAN+rVV10", "program": "dft", "energy_above_hull_meV_per_atom": 108}, "notes_on_the_results": {"notes": ["A rougher run with slight opposed spins ended close enough in energy to parallel spins that those may not be the lowest, so the kind of order isn't decided.", "By their coarse meshes of k-points, the list's energies can be several meV off.", "The polarisation is averaged over about 0.1 eV, and is negative since it favours the minority spin.", "This is the lowest state found from eight collinear starts. The list's distances and energies, per In, are from rougher runs with fewer k-points, on the structure relaxed from parallel spins. With the two compared states relaxed and with the full k-points, the best other state lies 74 meV per In higher. Most of the moment lies outside the spheres of the atoms that count as magnetic, so these energies aren't couplings between those atoms' spins. The list leaves out further states, from +18.9 up. One rougher run, whose opposed spins are slight within the atomic spheres, ended 4.6 meV per In above parallel spins, and isn't counted among the other states. So parallel spins may lead by less or not at all."]}}